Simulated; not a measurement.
{"formula": "La", "space_group": "P6_3/mmc", "property": "the elastic constants, and the bulk, shear and Young's moduli", "method": {"name": "small strains, starting from the crystal as relaxed in rev-vdW-DF2", "program": "VASP 6.6.1", "run_in": "rev-vdW-DF2", "as_run": ["VASP strained the relaxed crystal, in rev-vdW-DF2."], "in_general": "The cell is strained slightly along each independent direction, its atoms are relaxed, and the elastic constants are read from the stresses, in the ground state's own method and magnetic order. The moduli are Hill's means for a dense polycrystal at 0 K. They say how a perfect crystal gives at first, and nothing of when it yields or breaks. Our DFT code, VASP or ABINIT gives the forces and stresses, and our own scripts fit the constants to them. Outside our DFT code they also relax the atoms, and they correct VASP's stress for its cutoff."}, "notes": ["VASP strained the relaxed crystal, in rev-vdW-DF2."], "values": {"bulk_modulus_in_GPa": 27, "shear_modulus_in_GPa": 18, "Young's_modulus_in_GPa": 43}, "structure": {"cell": {"a": 3.702, "c": 11.847}, "sites": [["La", "2a", 0, 0, 0], ["La", "2c", "1/3", "2/3", 0.25]], "relaxed_in": "rev-vdW-DF2", "starting_structure": "a measured one from the Crystallography Open Database"}, "notes_on_the_results": {"notes": ["Elastic constants in GPa (atoms relaxed under strains of about 2%, x along a and y in the plane of a and b): C₁₁ = 52.7, C₁₂ = 19.2, C₁₃ = 10.4, C₃₃ = 58.3, C₄₄ = 15.5.", "A polycrystal, by Hill's mean: bulk modulus 27.0 GPa, shear modulus 17.5 GPa, Young's modulus 43.3 GPa, Poisson's ratio 0.23."]}, "run_times": {"this_calculation": ["The learned potential PET-OMat, finite-difference Hessian to precondition DFT's relaxation, 4 runs (4 atoms): 1 to 8 s each on 4 vCPUs (AMD EPYC), summing to 18 s.", "VASP, rev-vdW-DF2 relaxation in a fixed cell for the elastic constants, 4 runs (4 atoms, 2,800 k-points): from 2.2 min (1 step) to 16 min (3 steps) on 16 vCPUs, summing to 30 min.", "Together these used 7.9 vCPU-hours."]}}